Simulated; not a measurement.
{"formula": "K2Ga3", "space_group": "I4/mmm", "property": "refractive index and optical absorption", "method": {"name": "r²SCAN by independent particles, moved to HSE06's gap, without excitons, local fields, phonons or spin–orbit coupling", "program": "dft", "known_error": "In our tests on 54 crystals with direct gaps over 1.2 eV, it missed the refractive index measured below the gap by 3% on average, while Abbe numbers were about a quarter too high, and absorption near the edge was often only half the measured."}, "notes": ["Coordinates of k are in the reciprocal axes of the conventional cell."], "values": {"refractive_index_at_long_wavelengths": 3.91, "electronic_permittivity": 15.3, "refractive_index_at_589_nm": 5.03, "refractive_index_at_589_nm_by_polarisation": {"across c": 5.31, "along c": 4.62}, "birefringence_at_long_wavelengths": 0.352, "birefringence_at_589_nm": 0.682, "abbe_number": null, "onset_of_direct_absorption_at_1_per_μm_eV": 0.97, "onset_above_band_gap_eV": 0.26, "onset_of_direct_absorption_at_10_per_μm_eV": 1.43, "direct_absorption_at_589_nm_per_μm": 55, "efficiency_of_an_ideal_solar_cell_0.5_μm_thick_by_direct_absorption_percent": 19.7}, "structure": {"cell": {"a": 6.1, "c": 14.677}, "sites": [["K", "4d", 0, 0.5, 0.25], ["K", "4e", 0, 0, 0.3907], ["Ga", "4e", 0, 0, 0.1387], ["Ga", "8i", 0.2943, 0, 0]], "relaxed_in": "r²SCAN", "starting_structure": "a calculated one from the Materials Project"}, "ground_state": {"method": "r²SCAN", "program": "dft", "energy_above_hull_meV_per_atom": 0, "magnetic_order": "none"}, "notes_on_the_results": {"notes": ["Every transition is moved up by 0.20 eV, which makes the least direct gap 0.86 eV, as in HSE06. The band gap in HSE06 is 0.72 eV, and without phonons nothing is absorbed between the two.", "The transition across r²SCAN's least direct gap, at a point near k = (0.56, 0.44, 0), is forbidden or nearly so: its Kane energy 2|p|²/m is under 0.01 eV. The first transition at that point whose mean Kane energy is 1 eV or more lies 0.40 eV higher.", "Some polarisation reaches 1 per μm at 0.94 eV, and at 1.20 eV all of them do, a spread of 0.25 eV. By axis, it is first reached at 1.20 eV across c and 0.94 eV along c.", "Up to 8 eV, the mean ε₂, smoothed, has a peak of 28 at 2.3 eV.", "Light of 589 nm lies above the direct gap, so the index there is the real part of a complex one, which we haven't tested and which can change fast with the wavelength. The mean index doesn't rise from 656 nm to 486, where it is 5.55 and 3.53, so it has no Abbe number.", "Sunlight (AM1.5G) offers 59.8 mA/cm² above the band gap of 0.72 eV, of which a film 500 nm thick on a mirror, with no reflection at its front, absorbs 49.3 by direct transitions. With only the radiative loss of a perfect absorber with that gap, a film's efficiency would be 19.7%.", "The onsets share the error of HSE06's gap. In our tests on 27 semiconductors to which it gave under 1 eV, HSE06 missed the measured gap by 0.2 eV on average.", "The remaining notes are on the crystal's structure and ground state.", "At its size, the gap in r²SCAN is typically 20 to 40% too narrow, by our tests, and can be under half the real one."]}, "run_times": {"this_property": ["HSE06 single point with band energies (10 atoms, 75 k-points, bands at 10 k-points): 32 s on 16 vCPUs (AMD EPYC).", "r²SCAN single point with independent-particle optics, 2 runs (10 atoms, 147 k-points): 20 s (1 k-point for the optics, 16 empty bands) and 4.1 min (50 empty bands) on 4 vCPUs (AMD EPYC).", "Together these used 26 vCPU-minutes."]}}